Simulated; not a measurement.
{"formula": "ErScS3", "space_group": "Pnma", "property": "electric field gradients and quadrupole couplings", "method": {"name": "r²SCAN", "program": "our DFT code", "known_error": "In our tests on 74 crystals, 83 quadrupole couplings of various elements lay typically 10% from the measured ones, and within 25% four times in five, though small ones can be far off."}, "notes": ["The gradients are for atoms at rest. Vzz is the tensor's principal value of largest size. A coupling is the size of eQVzz/h, for the isotope's tabulated quadrupole moment Q (Stone, IAEA, INDC(NDS)-0833, 2021). A site's number counts its element's sites in the structure's order.", "Any hyperfine field from the 4f moments of Er is left out.", "The remaining notes are on the crystal's structure and ground state.", "Er is calculated as trivalent, with its 4f electrons held in the core, so their moment and levels are left out. Its PAW file is pslibrary's, regenerated with an added f projector that was set by agreement with VASP.", "The gap in r²SCAN is usually too narrow, but the 4f levels that are left out, above all Pr's and Tb's, can really lie inside a wide gap, and make the real one narrower still."], "values": {"sites": {"Er": {"Vzz_1e21_V_per_m2": null}, "Sc": {"Vzz_1e21_V_per_m2": -1.59, "asymmetry": 0.37, "Vzz_axis": "towards a neighbouring S", "isotope": "45Sc", "quadrupole_coupling_size_MHz": 8.44, "highest_NQR_line_MHz": 1.78}, "S1": {"Vzz_1e21_V_per_m2": -2.44, "asymmetry": 0.22, "isotope": "33S", "quadrupole_coupling_size_MHz": 4.09, "highest_NQR_line_MHz": 2.06}, "S2": {"Vzz_1e21_V_per_m2": -2.89, "asymmetry": 0.46, "isotope": "33S", "quadrupole_coupling_size_MHz": 4.85, "highest_NQR_line_MHz": 2.51}}}, "structure": {"cell": {"a": 6.953, "b": 9.512, "c": 6.338}, "sites": [["Er", "4c", 0.101, 0.25, 0.458], ["Sc", "4a", 0, 0, 0], ["S", "4c", 0.4492, 0.25, 0.6483], ["S", "8d", 0.184, 0.5733, 0.676]], "relaxed_in": "r²SCAN", "starting_structure": "a calculated one from the Materials Project"}, "ground_state": {"method": "r²SCAN", "program": "our DFT code", "energy_above_hull_meV_per_atom": 16, "magnetic_order_without_4f_moments": "none"}, "notes_on_the_results": {"notes": ["In 10²¹ V/m², Vzz comes out as −15.7 (asymmetry 0.70) at Er. That isn't given as a value, since the 4f electrons are frozen as a round shell, which leaves out their own gradient.", "The remaining notes are on the crystal's structure and ground state.", "The crystal's relaxation began in space group Pna2_1 with 20 atoms in the primitive cell, and ended within 0.03 Å of the higher symmetry of space group Pnma."]}, "run_times": {"this_property": ["Our DFT code, r²SCAN single point with electric field gradients (20 atoms, 96 k-points): 22 s on 4 vCPUs (AMD EPYC)."]}}